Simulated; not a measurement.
{"formula": "LaCd", "space_group": "Pm-3m", "property": "optical response and colour of a metal", "method": {"name": "r²SCAN", "program": "dft", "known_error": "In our tests on 21 metals, its reflectance near 633 nm missed the measured one by 4 percentage points in the median, but by 19 to 28 in copper, TiN and AuAl₂, and in an earlier test by 38 in VN."}, "notes": ["The spectrum is that of independent particles, without local fields or spin–orbit coupling. The free electrons' damping isn't calculated, but taken as 0.1 eV. The transitions between bands are smeared by 0.1 eV, and their lifetimes, which would smooth peaks and dips, are left out.", "A reflectance is a flat surface's at normal incidence, and the colour is that of its mirror reflection in daylight. They and ε are means over polarisations. The film is free-standing and has that mean ε, and the sunlight is AM1.5G. The sphere is far smaller than the wavelength, and a value for a range is a mean over photon energy. The dip is the lowest clear local minimum from 390 to 750 nm, and its place is only rough.", "These are the figures of the magnetic order that is given, and can change much with that order. The plasma energy and colour can be far off if the moments are false. r²SCAN misplaces the f levels of La, so the transitions from or to them are unreliable.", "The lowest plasmon is taken as the first energy at which ε₁ rises through zero with an ε₂ under 2, or under 5 if that zero is sharp. The strongest peak of energy loss can lie far higher. Over 8 eV ε₁ often grazes zero, so the plasmon can be many eV wide, and another zero could have counted. Its energy hasn't been tested against measurement."], "caution": "The crystal's structure or ground state is in some doubt; see the notes after the results.", "structure": {"cell": {"a": 3.93}, "sites": [["La", "1a", 0, 0, 0], ["Cd", "1b", 0.5, 0.5, 0.5]], "relaxed_in": "r²SCAN", "starting_structure": "a measured one from the Crystallography Open Database"}, "values": {"unscreened_plasma_energy_of_free_electrons_eV": 4.22, "lowest_plasmon_eV": 8.61, "interband_onset_eV": null, "reflectance_percent": {"450 nm": 52, "550 nm": 61, "633 nm": 57, "650 nm": 57}, "permittivity_at_633_nm": {"ε1": -4.4, "ε2": 18}, "dip_in_reflectance": {"wavelength_nm": 670, "reflectance_percent": 57}, "interband_ε2": {"0.5 eV": 27, "0.75 eV": 32, "1 eV": 35, "1.25 eV": 32, "1.5 eV": 23, "2 eV": 18, "3 eV": 8.1, "5 eV": 4.3}, "plasmonic_quality_−ε1/ε2_at_633_nm": 0.24, "colour_CIELAB": {"L*": 82, "a*": -7, "b*": 6, "C*": 9}, "sunlight_absorbed_by_an_opaque_piece_percent": 40, "daylight_through_a_10_nm_film_percent": 26, "absorption_of_a_small_sphere_in_water_um2_per_um3": {"400 to 700 nm": 23, "700 to 1350 nm": 5.6}, "mean_interband_ε2_from_800_to_2500_nm": 31}, "ground_state": {"method": "r²SCAN", "program": "dft", "energy_above_hull_meV_per_atom": 0, "magnetic_order": "ferromagnetic"}, "notes_on_the_results": {"notes": ["The mean ε₁ first rises through zero at 0.76 eV, but with an ε₂ of 37 that is too damped to count as a plasmon. The lowest zero that is sharp, or has little loss, is the plasmon at 8.61 eV.", "Up to 8 eV, the mean ε₂ of the transitions between bands has local peaks of 37 at 0.9 eV, 8.1 at 4.1 eV and 6.0 at 5.4 eV. It is already over 1 at 0.3 eV, the lowest energy that is looked at, so no onset is given. A clear window, in which it stays under 1 just above the plasmon, is looked for only where the plasmon lies under 5 eV.", "Between 0.5 and 5 eV, a small sphere of it in water absorbs with its most prominent peak at 4.85 eV, where its cross-section for each volume is 104 μm² per μm³ and ε is −2.1 + 4.6i. The sphere's plasmon needs ε₁ near −3.5 and a small ε₂.", "The remaining notes are on the crystal's structure and ground state.", "DFT often gives a metal weak moments that the real one lacks, so this one's may not be real."]}, "run_times": {"this_property": ["r²SCAN single point with independent-particle optics (2 atoms, 3,456 k-points, 30 empty bands, spin-polarised): 2.5 min on 4 vCPUs (Intel Xeon)."]}}